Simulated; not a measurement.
{"material": "monolayer InSe on Td-WTe₂", "family": "contacts to monolayer semiconductors", "design": {"channel": "InSe", "contact": "Td-WTe2", "face": null}, "system": "monolayer InSe on Td-WTe₂", "channel": "InSe", "contact": "Td-WTe₂", "contact_structure": "Td, of 1T′ sheets", "contact_face": "(001)", "method": "One unstrained sheet on a slab of the contact, relaxed in r²SCAN+rVV10 by our DFT code, with 0.1 eV of Gaussian smearing, from a structure that the learned potential PET-MAD had chosen and relaxed. The free sheet's HSE06 band edges, with spin–orbit shifts from r²SCAN in VASP, are placed by the electrostatic potential at the sheet's innermost atoms. The values are the cells' weighted mean.", "check_against_measurements": {"summary": "Against published spectra of 18 monolayers on clean conductors (such as those of Bruix et al.), hole barriers were 0.20 eV off (root mean square, and 0.64 at worst), and the change from one channel to another 0.13 eV off, while three monolayer transistors' electron barriers (Xing et al. and Liu et al.) were 0.16 to 0.63 eV under the calculated ones. The change from one contact to another is much less sure: in those spectra it was 0.23 eV off, no better than predicting no change (0.20), and in devices, mostly of thicker flakes that were calculated as one sheet, it was 0.34 eV off against 0.42, a gain that rests on one laboratory's series, with only 5 of 14 large calculated changes measured at half their size or more. One more measured contact gave no result, as its relaxation didn't settle. A later comparison, with one spectrum each of MoSSe, WSSe, PtTe₂, phosphorene, arsenene and PbI₂ (such as that of Sakano et al.), was worse: their hole barriers were 0.38 eV off (0.73 for phosphorene), and a change of channel 0.41 eV, against 0.73 for predicting none. Beyond those, only the dichalcogenides of Mo and W, PtSe₂, InSe and GaSe were compared. The other properties, the metallic compounds and most of the other contacts weren't.", "properties": {"electron barrier": {"bar": "missed, with an error of 0.23 eV in a change of contact in spectra, against 0.20 for predicting no change, though it met the bar in devices and, over all the spectra, for a change of channel", "least_change_taken_as_resolved": "0.45 eV"}, "hole barrier": {"bar": "missed, with an error of 0.23 eV in a change of contact in spectra, against 0.20 for predicting no change, though it met the bar in devices and, over all the spectra, for a change of channel", "least_change_taken_as_resolved": "0.45 eV"}}, "failed": {"a barrier's change between two contacts, against spectra": "an error in a change of 0.23 eV, against a bar of 0.40 and 0.20 for predicting no change, though it beat that against devices"}}, "limits": "This is an ideal, clean and static contact to an undoped sheet, unlike a metal that is evaporated straight onto one. The free sheet's edges are moved rigidly, which leaves out the contact's screening of the gap and the mixing of their states. Barriers read from transistors can be far lower. Only pure Fe, Co and Ni have spin, and no charge density wave is looked for, though a contact's free top layer can relax into one. The sheet can shift one thin slab's work function by up to about 0.3 eV.", "definitions": "The electron barrier is the sheet's conduction edge less the Fermi level, and the hole barrier the Fermi level less its valence edge. The spacing is between the two facing planes of atoms. The work of separation parts the two without letting either relax.", "free_sheet": {"structure": "GaSe type", "lattice_A": [4.007, 4.007], "ionisation_energy_eV": 6.473, "electron_affinity_eV": 4.061}, "values": {"electron_barrier_eV": 0.579, "hole_barrier_eV": 1.833, "work_function_of_slab_underside_eV": 4.579, "vacuum_level_change_on_adding_sheet_eV": 0.08, "rigid_work_of_separation_J_per_m2": 0.243, "spacing_between_outer_planes_A": 3.316}, "cells": [{"contact_thickness": "2 layers", "contact_strains": [0.0396, -0.0429], "area_A2": 152.96, "weight": 1, "values": {"electron_barrier_eV": 0.579, "hole_barrier_eV": 1.833, "work_function_of_slab_underside_eV": 4.579, "vacuum_level_change_on_adding_sheet_eV": 0.08, "rigid_work_of_separation_J_per_m2": 0.243, "spacing_between_outer_planes_A": 3.316}, "largest_force_eV_per_A": 0.026, "structure_from_learned_potential": {"cell_A": [[0.0, 6.941, 0.0], [-22.039, -3.47, 0.0], [0.0, 0.0, 34.33]], "symbols": ["In", "In", "Se", "Se", "In", "In", "Se", "Se", "In", "In", "Se", "Se", "In", "In", "Se", "Se", "In", "In", "Se", "Se", "In", "In", "Se", "Se", "In", "In", "Se", "Se", "In", "In", "Se", "Se", "In", "In", "Se", "Se", "In", "In", "Se", "Se", "In", "In", "Se", "Se", "Te", "Te", "Te", "Te", "Te", "Te", "Te", "Te", "Te", "Te", "Te", "Te", "Te", "Te", "W", "W", "W", "W", "W", "W", "W", "W", "W", "W", "W", "W", "W", "W", "Te", "Te", "Te", "Te", "Te", "Te", "Te", "Te", "Te", "Te", "Te", "Te", "Te", "Te", "Te", "Te", "Te", "Te", "Te", "Te", "Te", "Te", "Te", "Te", "Te", "Te", "Te", "Te", "W", "W", "W", "W", "W", "W", "W", "W", "W", "W", "W", "W", "W", "W", "Te", "Te", "Te", "Te", "Te", "Te", "Te", "Te", "Te", "Te", "Te", "Te", "Te", "Te"], "positions_A": [[-25.447, 3.73, 26.024], [-25.457, 3.719, 23.225], [-25.426, 6.036, 27.317], [-25.45, 6.027, 21.92], [-21.42, 3.729, 26.012], [-21.413, 3.733, 23.216], [-21.425, 6.036, 27.305], [-21.43, 6.021, 21.884], [-23.428, 7.176, 26.007], [-23.429, 7.161, 23.204], [-23.429, 9.501, 27.274], [-23.436, 9.506, 21.974], [-17.417, 3.714, 25.998], [-17.411, 3.706, 23.198], [-17.426, 6.033, 27.273], [-17.417, 6.04, 21.943], [-19.436, 7.19, 25.997], [-19.446, 7.183, 23.195], [-19.42, 9.501, 27.286], [-19.428, 9.5, 21.917], [-13.421, 3.714, 26.013], [-13.426, 3.698, 23.21], [-13.417, 6.035, 27.286], [-13.407, 6.029, 21.964], [-15.418, 7.205, 26.012], [-15.416, 7.208, 23.216], [-15.423, 9.51, 27.308], [-15.415, 9.502, 21.887], [-9.417, 3.738, 26.028], [-9.424, 3.735, 23.229], [-9.41, 6.04, 27.33], [-9.412, 6.037, 21.911], [-11.4, 7.198, 26.026], [-11.393, 7.191, 23.229], [-11.416, 9.512, 27.309], [-11.407, 9.5, 21.931], [-5.388, 3.729, 26.036], [-5.382, 3.725, 23.243], [-5.398, 6.04, 27.324], [-5.404, 6.021, 21.925], [-7.406, 7.179, 26.032], [-7.412, 7.16, 23.232], [-7.407, 9.508, 27.291], [-7.403, 9.499, 21.996], [-2.835, 4.947, 18.659], [0.346, -0.557, 18.581], [-5.932, 3.514, 18.681], [-9.078, 1.946, 18.605], [-12.244, 0.534, 18.69], [-15.386, -1.036, 18.595], [-18.565, -2.455, 18.682], [0.304, 2.93, 17.983], [-18.554, 1.018, 18.118], [-2.839, 1.479, 18.08], [-5.937, 0.054, 18.096], [-9.102, -1.514, 18.005], [-12.246, 4.007, 18.128], [-15.416, 2.444, 17.988], [-1.058, 5.044, 16.64], [-19.78, 3.178, 16.666], [-4.116, 3.619, 16.664], [-7.172, 2.2, 16.677], [-10.459, 0.608, 16.658], [-13.472, -0.777, 16.679], [-16.776, -2.379, 16.652], [-3.715, -0.626, 16.46], [-0.671, 0.792, 16.459], [-6.755, 4.894, 16.486], [-10.095, 3.292, 16.479], [-13.064, 1.918, 16.485], [-16.404, 0.306, 16.469], [-19.38, -1.07, 16.475], [-1.892, 2.938, 15.043], [-20.743, 1.038, 15.12], [-4.987, 1.505, 15.061], [-8.12, 0.064, 15.127], [-11.307, -1.495, 15.055], [-14.429, 4.026, 15.13], [-17.617, 2.459, 15.044], [-1.887, -0.522, 14.454], [-20.789, -2.406, 14.555], [-4.992, 4.978, 14.468], [-8.176, 3.564, 14.57], [-11.292, 1.977, 14.453], [-14.478, 0.58, 14.568], [-17.602, -1.01, 14.447], [-0.603, 4.515, 11.173], [-19.494, 2.532, 11.173], [-3.752, 3.028, 11.173], [-6.9, 1.541, 11.173], [-10.049, 0.053, 11.173], [-13.197, -1.434, 11.173], [-16.346, 4.019, 11.173], [-3.734, -0.473, 10.58], [-0.586, 1.014, 10.58], [-6.882, 4.98, 10.58], [-10.031, 3.493, 10.58], [-13.179, 2.006, 10.58], [-16.328, 0.518, 10.58], [-19.476, -0.969, 10.58], [-2.487, 4.308, 9.187], [-21.378, 2.325, 9.187], [-5.636, 2.82, 9.187], [-8.784, 1.333, 9.187], [-11.932, -0.154, 9.187], [-15.081, -1.641, 9.187], [-18.229, 3.812, 9.187], [-21.834, -0.356, 8.985], [-18.685, 1.131, 8.985], [-2.943, 1.627, 8.985], [-6.091, 0.139, 8.985], [-9.24, -1.348, 8.985], [-12.388, 4.105, 8.985], [-15.537, 2.618, 8.985], [-1.696, 6.408, 7.591], [-20.587, -2.516, 7.591], [-4.844, 4.921, 7.591], [-7.993, 3.433, 7.591], [-11.141, 1.946, 7.591], [-14.29, 0.459, 7.591], [-17.438, -1.028, 7.591], [-1.676, 2.902, 7.0], [-20.566, 0.919, 7.0], [-4.824, 1.415, 7.0], [-7.972, -0.072, 7.0], [-11.121, -1.56, 7.0], [-14.269, 3.894, 7.0], [-17.418, 2.406, 7.0]]}, "structure_after_dft": {"cell_A": [[0.0, 6.941, 0.0], [-22.039, -3.47, 0.0], [0.0, 0.0, 34.33]], "symbols": ["In", "In", "Se", "Se", "In", "In", "Se", "Se", "In", "In", "Se", "Se", "In", "In", "Se", "Se", "In", "In", "Se", "Se", "In", "In", "Se", "Se", "In", "In", "Se", "Se", "In", "In", "Se", "Se", "In", "In", "Se", "Se", "In", "In", "Se", "Se", "In", "In", "Se", "Se", "Te", "Te", "Te", "Te", "Te", "Te", "Te", "Te", "Te", "Te", "Te", "Te", "Te", "Te", "W", "W", "W", "W", "W", "W", "W", "W", "W", "W", "W", "W", "W", "W", "Te", "Te", "Te", "Te", "Te", "Te", "Te", "Te", "Te", "Te", "Te", "Te", "Te", "Te", "Te", "Te", "Te", "Te", "Te", "Te", "Te", "Te", "Te", "Te", "Te", "Te", "Te", "Te", "W", "W", "W", "W", "W", "W", "W", "W", "W", "W", "W", "W", "W", "W", "Te", "Te", "Te", "Te", "Te", "Te", "Te", "Te", "Te", "Te", "Te", "Te", "Te", "Te"], "positions_A": [[-25.478, 3.714, 25.908], [-25.491, 3.719, 23.121], [-25.463, 6.018, 27.2], [-25.472, 6.022, 21.818], [-21.443, 3.71, 25.919], [-21.432, 3.717, 23.137], [-21.458, 6.019, 27.201], [-21.457, 6.01, 21.824], [-23.461, 7.157, 25.909], [-23.464, 7.145, 23.122], [-23.464, 9.486, 27.158], [-23.458, 9.49, 21.907], [-17.451, 3.693, 25.908], [-17.451, 3.686, 23.119], [-17.454, 6.014, 27.17], [-17.451, 6.026, 21.886], [-19.465, 7.18, 25.913], [-19.477, 7.18, 23.126], [-19.449, 9.486, 27.2], [-19.457, 9.483, 21.828], [-13.446, 3.701, 25.922], [-13.455, 3.694, 23.136], [-13.439, 6.017, 27.192], [-13.441, 6.007, 21.863], [-15.44, 7.18, 25.92], [-15.435, 7.186, 23.138], [-15.45, 9.49, 27.2], [-15.444, 9.484, 21.832], [-9.442, 3.713, 25.916], [-9.448, 3.718, 23.131], [-9.437, 6.02, 27.2], [-9.442, 6.021, 21.828], [-11.436, 7.175, 25.914], [-11.432, 7.176, 23.127], [-11.439, 9.487, 27.192], [-11.445, 9.495, 21.854], [-5.417, 3.711, 25.917], [-5.407, 3.717, 23.132], [-5.427, 6.019, 27.2], [-5.434, 6.016, 21.826], [-7.431, 7.161, 25.914], [-7.438, 7.15, 23.128], [-7.431, 9.487, 27.17], [-7.428, 9.483, 21.896], [-2.986, 5.208, 18.537], [0.174, -0.236, 18.534], [-6.123, 3.728, 18.534], [-9.278, 2.236, 18.537], [-12.426, 0.751, 18.535], [-15.569, -0.736, 18.532], [-18.73, -2.227, 18.536], [0.112, 3.261, 17.933], [-18.776, 1.27, 17.942], [-3.028, 1.763, 17.933], [-6.183, 0.285, 17.942], [-9.326, -1.209, 17.927], [-12.478, 4.249, 17.946], [-15.628, 2.76, 17.924], [-1.15, 5.391, 16.568], [-20.038, 3.404, 16.56], [-4.294, 3.899, 16.561], [-7.444, 2.417, 16.568], [-10.593, 0.925, 16.564], [-13.736, -0.559, 16.562], [-16.896, -2.048, 16.566], [-3.872, -0.357, 16.362], [-0.714, 1.135, 16.359], [-7.01, 5.102, 16.361], [-10.167, 3.609, 16.362], [-13.309, 2.128, 16.361], [-16.466, 0.636, 16.36], [-19.612, -0.85, 16.361], [-1.982, 3.266, 15.0], [-20.878, 1.282, 15.0], [-5.135, 1.775, 15.001], [-8.279, 0.292, 15.002], [-11.429, -1.199, 14.999], [-14.58, 4.259, 15.003], [-17.729, 2.768, 14.999], [-2.038, -0.176, 14.39], [-20.926, -2.16, 14.384], [-5.184, 5.274, 14.385], [-8.334, 3.791, 14.39], [-11.481, 2.3, 14.387], [-14.632, 0.817, 14.389], [-17.781, -0.674, 14.388], [-0.603, 4.515, 11.373], [-19.494, 2.532, 11.373], [-3.752, 3.028, 11.373], [-6.9, 1.541, 11.373], [-10.049, 0.053, 11.373], [-13.197, -1.434, 11.373], [-16.346, 4.019, 11.373], [-3.734, -0.473, 10.752], [-0.586, 1.014, 10.752], [-6.882, 4.98, 10.752], [-10.031, 3.493, 10.752], [-13.179, 2.006, 10.752], [-16.328, 0.518, 10.752], [-19.476, -0.969, 10.752], [-2.487, 4.308, 9.397], [-21.378, 2.325, 9.397], [-5.636, 2.82, 9.397], [-8.784, 1.333, 9.397], [-11.932, -0.154, 9.397], [-15.081, -1.641, 9.397], [-18.229, 3.812, 9.397], [-21.834, -0.356, 9.185], [-18.685, 1.131, 9.185], [-2.943, 1.627, 9.185], [-6.091, 0.139, 9.185], [-9.24, -1.348, 9.185], [-12.388, 4.105, 9.185], [-15.537, 2.618, 9.185], [-1.696, 6.408, 7.816], [-20.587, -2.516, 7.816], [-4.844, 4.921, 7.816], [-7.993, 3.433, 7.816], [-11.141, 1.946, 7.816], [-14.29, 0.459, 7.816], [-17.438, -1.028, 7.816], [-1.676, 2.902, 7.212], [-20.566, 0.919, 7.212], [-4.824, 1.415, 7.212], [-7.972, -0.072, 7.212], [-11.121, -1.56, 7.212], [-14.269, 3.894, 7.212], [-17.418, 2.406, 7.212]]}}], "run_times": ["starting structure from the learned potential PET-MAD (128 atoms): 85 s on 16 vCPUs (AMD EPYC).", "r²SCAN+rVV10 relaxation in our DFT code (128 atoms): 3,216 s on 60 vCPUs (AMD EPYC).", "r²SCAN+rVV10 single point in our DFT code (128 atoms): 299 s on 60 vCPUs (AMD EPYC).", "r²SCAN+rVV10 single points on the whole and its two parts in our DFT code (128 atoms): 504 s on 60 vCPUs (AMD EPYC)."]}